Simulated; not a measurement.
{"formula": "PbZrO3", "space_group": "Pba2", "property": "elastic stiffness", "method": {"name": "r²SCAN, from the stresses under strains of about 1% with the atoms relaxed, at 0 K", "program": "dft", "known_error": "In our tests of r²SCAN on semiconductors and insulators without moments, the bulk modulus was typically 6% from the measured one (167 crystals), and the shear modulus 4%, mostly too high (57)."}, "notes": ["The constants are the independent ones, in Voigt's notation, with x along a and y in the plane of a and b.", "The first three moduli are a polycrystal's, as Hill's means of Reuss's and Voigt's bounds, and they give the sound speeds and the Debye temperature. The hydrostatic bulk modulus is a single crystal's, in the limit of zero pressure. The minimum conductivity is Cahill's estimate of what vibrations alone would carry in the same solid fully disordered, at high temperature, and isn't the crystal's.", "An elastically stable crystal can still have unstable vibrations.", "The values leave out spin–orbit coupling.", "The remaining notes are on the crystal's structure and ground state.", "The gap in r²SCAN is typically 20 to 30% too narrow, by our tests.", "With spin–orbit coupling a gap in r²SCAN is usually too narrow, so it needn't be nearer the real one than the gap without."], "structure": {"cell": {"a": 5.948, "b": 11.8, "c": 4.185}, "sites": [["Pb", "4c", 0.1912, 0.1344, 0], ["Zr", "4c", 0.2386, 0.3781, 0.4515], ["O", "2a", 0, 0, 0.3893], ["O", "2b", 0, 0.5, 0.4171], ["O", "4c", 0.0307, 0.2394, 0.4129], ["O", "4c", 0.2162, 0.8655, 0.9325]], "relaxed_in": "r²SCAN", "starting_structure": "a calculated one from the Materials Project"}, "values": {"bulk_modulus_GPa": 121, "shear_modulus_GPa": 57.3, "young_modulus_GPa": 148, "poisson_ratio": 0.3, "elastically_stable": true, "elastic_constants_GPa": {"C11": 185, "C12": 72.4, "C13": 99.2, "C22": 219, "C23": 84.4, "C33": 178, "C44": 49.5, "C55": 59.3, "C66": 76.1}, "density_g_per_cm3": 7.83, "hydrostatic_bulk_modulus_GPa": 121, "bulk_modulus_bounds_GPa": [121, 122], "shear_modulus_bounds_GPa": [55.8, 58.7], "universal_anisotropy_index": 0.26, "bulk_over_shear_modulus": 2.12, "young_moduli_along_x_y_z_GPa": [126, 174, 114], "linear_compressibilities_along_x_y_z_per_TPa": [2.93, 2.52, 2.78], "longitudinal_sound_speed_km_per_s": 5.03, "transverse_sound_speed_km_per_s": 2.7, "mean_sound_speed_km_per_s": 3.02, "debye_temperature_K": 367, "minimum_lattice_thermal_conductivity_W_per_m_K": 0.97}, "measured": ["Measured on PbZrO3 (orthorhombic perovskite, Pbam): bulk modulus 154 GPa.", "Measured on PbZrO3 (orthorhombic (I), Pbam): bulk modulus 154 GPa (K0' fixed at 4, Birch-Murnaghan fit, X-ray diffraction).", "Measured on PbZrO3 (Pbam): density 8.3 g/cm³."], "ground_state": {"method": "r²SCAN", "program": "dft", "energy_above_hull_meV_per_atom": 37, "magnetic_order": "none"}, "notes_on_the_results": {"notes": ["The remaining notes are on the crystal's structure and ground state.", "The crystal's relaxation began in space group Pba2 with 40 atoms in the primitive cell, and ended within 0.03 Å of a smaller cell in that group."]}, "run_times": {"this_property": ["r²SCAN relaxation in a fixed cell for the elastic constants, 7 runs (20 atoms, 64 k-points): from 12 s (1 step) to 36 s (7 steps) on 16 vCPUs (AMD EPYC), summing to 3.4 min."]}}